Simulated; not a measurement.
{"formula": "CaMg6In4", "space_group": "P-6m2", "property": "relaxed structure and formation energy", "method": {"name": "r²SCAN", "program": "dft", "known_error": "On alloys and other crystals with few anions or none in our tests, it missed measured formation enthalpies by 0.05 eV per atom and volumes by 1.5% on average. Its competing phases and elements may have used any of our builds. Put on one zero, their energies agreed within 0.13 meV per atom in nine of ten, but about one magnetic run in fifty ended in another state."}, "notes": ["A learned potential took the relaxation's first steps, and DFT finished it. No distortion of lower symmetry was looked for, except any that an order of spins or orbitals brings, so the crystal may be unstable against one.", "The hull is built from a list of measured and predicted phases of these elements, in the same method. Most of those were relaxed by a learned potential and then loosely by DFT, which in a few left the potential's cell as it was.", "The states at the Fermi level are averaged over about 0.1 eV.", "A label such as Mg1 counts that element's sites, in the structure's order.", "The formation energy is relative to fcc Ca, hcp Mg and tetragonal In.", "Our list of phases has no other structure of this formula, so none was compared."], "values": {"formation_energy_eV_per_atom": -0.188, "energy_above_hull_meV_per_atom": 54, "cohesive_energy_eV_per_atom": 2.18, "band_gap_eV": 0.0, "states_at_fermi_level_per_eV_per_atom": 0.31, "unenhanced_sommerfeld_coefficient_mJ_per_K2_per_mol_of_atoms": 0.74, "density_g_per_cm3": 3.91, "volume_Å3_per_atom": 24.92, "magnetic_order": "none", "dimensions_of_bonding": 3, "is_polar": false, "nearest_neighbours_Å": {"Mg–In": 2.88, "Ca–In": 3.63}, "neighbours": {"Ca": "6 In at 3.63 Å and 6 Mg at 3.75 Å", "Mg1": "5 In (1 at 2.88 and 4 at 3.01 Å) and 6 Mg (2 at 3.33 and 4 at 3.41 Å)", "Mg2": "4 In (2 at 2.90 and 2 at 2.93 Å), 6 Mg (2 at 3.17 and 4 at 3.41 Å) and 2 Ca at 3.75 Å", "In1": "9 Mg (3 at 2.88 and 6 at 2.93 Å)", "In2": "6 Mg (2 at 2.90 and 4 at 3.01 Å), 2 In at 3.44 Å and 2 Ca at 3.63 Å"}, "lowest_mixture_of_other_formulas": [{"formula": "Mg3In", "space_group": "Pm-3m", "share_of_atoms": 0.727, "formation_energy_eV_per_atom": -0.111, "structure_is_from": "the Materials Project"}, {"formula": "CaIn2", "space_group": "P6_3/mmc", "share_of_atoms": 0.273, "formation_energy_eV_per_atom": -0.594, "structure_is_from": "the Materials Project"}], "energy_above_that_mixture_meV_per_atom": 54}, "structure": {"cell": {"a": 8.323, "c": 4.57}, "sites": [["Ca", "1a", 0, 0, 0], ["Mg", "3j", 0.5334, 0.4666, 0], ["Mg", "3k", 0.2064, 0.7936, 0.5], ["In", "1c", "1/3", "2/3", 0], ["In", "3k", 0.8044, 0.1956, 0.5]], "relaxed_in": "r²SCAN", "before_relaxation": {"source": "a calculated one from the Alexandria database", "space_group": "P-6m2", "cell": {"a": 8.378, "c": 4.604}, "sites": [["Ca", "1a", 0, 0, 0], ["Mg", "3j", 0.5338, 0.4662, 0], ["Mg", "3k", 0.2055, 0.7945, 0.5], ["In", "1c", "1/3", "2/3", 0], ["In", "3k", 0.8044, 0.1956, 0.5]]}}, "notes_on_the_results": {"notes": ["No moments survive from a start with parallel spins."]}, "run_times": {"relaxation_and_ground_state": ["The learned potential PET-MAD, first guess at the structure, which DFT may not use (11 atoms): 12 s on 4 vCPUs (AMD EPYC).", "r²SCAN single point, 4 runs (11 atoms): from 12 s (200 k-points, light settings) to 25 s (200 k-points, spin-polarised, light settings) on 4 vCPUs (AMD EPYC), summing to 83 s.", "r²SCAN relaxation, 2 runs (11 atoms): 12 s (200 k-points, 5 steps) and 16 s (396 k-points, 4 steps) on 16 vCPUs (AMD EPYC).", "r²SCAN single point with band energies (11 atoms, 225 k-points, bands at 98 k-points): 15 s on 16 vCPUs (AMD EPYC).", "Together these used 18 vCPU-minutes."]}}